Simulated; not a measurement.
{"formula": "Y3RhSi3", "space_group": "Pnma", "property": "band gap", "method": {"name": "HSE06, without phonons or spin–orbit coupling", "program": "dft", "known_error": "In our tests HSE06 closed several narrow gaps, of up to 0.3 eV, and an optical one of 0.75 eV. A zero can also be false where the real crystal has a lower symmetry."}, "caution": "The crystal's structure or ground state is in some doubt; see the notes after the results.", "structure": {"cell": {"a": 12.376, "b": 4.228, "c": 10.673}, "sites": [["Y", "4c", 0.0217, 0.25, 0.1187], ["Y", "4c", 0.1032, 0.25, 0.4193], ["Y", "4c", 0.3016, 0.25, 0.1621], ["Rh", "4c", 0.1828, 0.25, 0.8894], ["Si", "4c", 0.0414, 0.25, 0.7026], ["Si", "4c", 0.3213, 0.25, 0.5112], ["Si", "4c", 0.3409, 0.25, 0.7463]], "relaxed_in": "r²SCAN", "starting_structure": "a guess, made by putting other elements into another crystal's structure, and relaxing or resizing it with learned potentials"}, "values": {"band_gap_eV": 0.0}, "ground_state": {"method": "r²SCAN", "program": "dft", "energy_above_hull_meV_per_atom": 12, "band_gap_eV": 0.0, "magnetic_order": "ferromagnetic", "kind_of_order_is_decided_in_this_method": false}, "notes_on_the_results": {"notes": ["Neither spin has a gap at the Fermi level in HSE06.", "Most of the net moment is lost in this run of HSE06.", "The remaining notes are on the crystal's structure and ground state.", "The crystal lies 12 meV per atom above another structure of this formula, one from the Materials Project in space group C2/m.", "The magnetic order is undecided, since a rougher run with opposed spins, which are slight within the atomic spheres, ended near or below parallel spins and wasn't followed up. DFT often gives a metal weak moments that the real one lacks, so this one's may not be real."]}, "run_times": {"this_property": ["HSE06 single point with band energies (28 atoms, 32 k-points, bands at 7 k-points, spin-polarised): 3.6 min on 32 vCPUs (Intel Xeon)."]}}